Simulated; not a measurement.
{"formula": "CsTl2VBr8", "space_group": "P2/m", "property": "relaxed structure and formation energy", "method": {"name": "r²SCAN+rVV10", "program": "our DFT code"}, "notes": ["A learned potential took the relaxation's first steps, and DFT finished it. No distortion of lower symmetry was looked for, except any that an order of spins or orbitals brings, so the crystal may be unstable against one.", "The values with spin–orbit coupling rest on a further run, with no atom moved and the spins started along c. All the others leave it out. In our tests on six compounds, our DFT code and VASP differed by 0.01 eV per atom on average in the coupling's effect on the formation energy.", "The hull is built from a list of measured and predicted phases of these elements, in the same method. Most of those were relaxed by a learned potential and then loosely by DFT, which in a few left the potential's cell as it was.", "In our tests the cohesive energies of 22 transition metals missed by 0.4 eV per atom on average, and a compound carries its elements' errors in proportion.", "Without spin–orbit coupling, which lowers free atoms of Tl, Pb, Bi and Po, the cohesive energy is too high.", "A label such as Br1 counts that element's sites, in the structure's order.", "Our list of phases has no other structure of this formula, so none was compared.", "Its gap is called direct or indirect in the zone of the magnetic cell, which is twice as large as the crystal's primitive cell and folds its bands.", "Without a U, the gap in r²SCAN+rVV10 of a compound with moments on an open d shell can be several times too narrow.", "r²SCAN+rVV10 can choose the wrong magnetic order, or give one to a crystal that really has none."], "caution": "Some of these results are doubtful; see the notes after them.", "structure": {"cell": {"a": 6.328, "b": 9.536, "c": 7.103, "beta": 113.93}, "sites": [["Cs", "1a", 0, 0, 0], ["Tl", "2k", 0, 0.25, 0.5], ["V", "1b", 0, 0.5, 0], ["Br", "2m", 0.3106, 0, 0.6729], ["Br", "2n", 0.2341, 0.5, 0.7872], ["Br", "4o", 0.2595, 0.3173, 0.229]], "relaxed_in": "r²SCAN+rVV10", "before_relaxation": {"source": "a calculated one from the Alexandria database", "space_group": "P2/m", "cell": {"a": 6.581, "b": 9.796, "c": 7.573, "beta": 113.6}, "sites": [["Cs", "1a", 0, 0, 0], ["Tl", "2k", 0, 0.2433, 0.5], ["V", "1b", 0, 0.5, 0], ["Br", "2m", 0.3052, 0, 0.6879], ["Br", "2n", 0.2256, 0.5, 0.8081], ["Br", "4o", 0.2441, 0.3224, 0.2162]]}}, "values": {"formation_energy_eV_per_atom": -1.033, "energy_above_hull_meV_per_atom": 91, "cohesive_energy_eV_per_atom": 2.89, "band_gap_eV": 0.07, "gap_is_direct": true, "least_direct_gap_eV": 0.07, "density_g_per_cm3": 5.22, "volume_Å3_per_atom": 32.65, "magnetic_order": "antiferromagnetic", "kind_of_order_is_decided_in_this_method": false, "net_moment_μB_per_formula_unit": 0.0, "formation_energy_with_spin_orbit_eV_per_atom": -1.01, "band_gap_with_spin_orbit_eV": 0.06, "dimensions_of_bonding": 3, "is_polar": false, "nearest_neighbours_Å": {"V–Br": 2.49, "Tl–Br": 3.02, "Cs–Br": 3.51}, "neighbours": {"Cs": "10 Br at 3.51 to 4.37 Å and 4 Tl at 4.28 Å", "Tl": "6 Br (2 at 3.02, 2 at 3.06 and 2 at 3.10 Å)", "V": "6 Br (4 at 2.49 and 2 at 2.51 Å) [VBr₆ octahedron]", "Br1": "2 Tl at 3.02 Å (104° apart) and 3 Cs (1 at 3.60, 1 at 4.03 and 1 at 4.37 Å)", "Br2": "1 V at 2.51 Å and 2 Tl at 3.10 Å", "Br3": "1 V at 2.49 Å, 1 Tl at 3.06 Å (V–Br–Tl 100°) and 1 Cs at 3.51 Å"}, "lowest_mixture_of_other_formulas": [{"formula": "Tl2VBr6", "space_group": "P2_1/c", "share_of_atoms": 0.562, "formation_energy_eV_per_atom": -0.986, "structure_is_from": "Alexandria"}, {"formula": "Cs3Tl2Br9", "space_group": "R-3c", "share_of_atoms": 0.194, "formation_energy_eV_per_atom": -1.289, "structure_is_by_analogy": true}, {"formula": "Cs2VBr6", "space_group": "Fm-3m", "share_of_atoms": 0.188, "formation_energy_eV_per_atom": -1.528, "structure_is_by_analogy": true}, {"formula": "TlBr3", "space_group": "C2/m", "share_of_atoms": 0.056, "formation_energy_eV_per_atom": -0.577, "structure_is_by_analogy": true}], "energy_above_that_mixture_meV_per_atom": 91}, "notes_on_the_results": {"notes": ["Its opposed spins lie so far apart that its lead over parallel ones probably comes from another filling of the orbitals, and not from their coupling, so the kind of order isn't decided.", "Through its 6 Br, Tl shares edges with 2 Tl and 2 V. Through its 6 Br, V shares edges with 4 Tl. That count leaves out Cs.", "The strongest bonds, judged by their lengths, form a three-dimensional network, which would be layers without the Cs–Br bonds of 4.03 Å or more.", "The formation energy is relative to bcc Cs, hcp Tl, bcc V and solid Br₂.", "Spin–orbit coupling changes the gap by at most a third, and on average narrows the direct gaps by under a third of the least one, so the bands are taken not to be inverted by it."], "on_the_method": {"known_error": "On compounds with a large volume per atom in our tests, it missed measured formation enthalpies by 0.06 eV per atom and volumes by 1.7% on average. Its competing phases and elements may have used any of our builds. Put on one zero, their energies agreed within 0.13 meV per atom in nine of ten, but about one magnetic run in fifty ended in another state."}}, "run_times": {"relaxation_and_ground_state": ["The learned potential PET-OMat, first guess at the structure, which DFT may not use (12 atoms): 7 s on 4 vCPUs (Intel Xeon).", "Our DFT code, r²SCAN+rVV10 single point, 2 runs (12 atoms): 21 s (48 k-points, light settings) and 43 s (24 k-points, spin-polarised) on 4 vCPUs (Intel Xeon).", "Our DFT code, r²SCAN+rVV10 single point, 13 runs (spin-polarised): from 10 s (12 atoms, 64 k-points, light settings) to 74 s (24 atoms, 112 k-points) on 16 vCPUs (Intel Xeon), summing to 5.3 min.", "Our DFT code, r²SCAN+rVV10 relaxation, 4 runs (spin-polarised): from 22 s (24 atoms, 48 k-points, 5 steps) to 58 s (12 atoms, 100 k-points, 4 steps) on 16 vCPUs, summing to 2.9 min.", "Our DFT code, r²SCAN+rVV10 single point with band energies, 3 runs (24 atoms, spin-polarised): from 49 s (48 k-points, bands at 12 k-points) to 2.2 min (112 k-points, bands at 125 k-points) on 16 vCPUs (Intel Xeon), summing to 4.7 min.", "Our DFT code, r²SCAN+rVV10+SOC single point with band energies, 2 runs (24 atoms, 48 k-points): 2.6 min (bands at 12 k-points) and 4.0 min (with a search for the band edges over many further k-points) on 16 vCPUs (Intel Xeon).", "Together these used 5.3 vCPU-hours."]}}